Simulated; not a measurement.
{"formula": "La2Pd2Sn", "space_group": "Immm", "property": "optical response and colour of a metal", "method": {"name": "r²SCAN", "program": "dft", "known_error": "In our tests on 21 metals, its reflectance near 633 nm missed the measured one by 4 percentage points in the median, but by 19 to 28 in copper, TiN and AuAl₂, and in an earlier test by 38 in VN."}, "notes": ["The spectrum is that of independent particles, without local fields or spin–orbit coupling. The free electrons' damping isn't calculated, but taken as 0.1 eV. The transitions between bands are smeared by 0.1 eV, and their lifetimes, which would smooth peaks and dips, are left out.", "A reflectance is a flat surface's at normal incidence, and the colour is that of its mirror reflection in daylight. They and ε are means over polarisations. The film is free-standing and has that mean ε, and the sunlight is AM1.5G. The sphere is far smaller than the wavelength, and a value for a range is a mean over photon energy. The dip is the lowest clear local minimum from 390 to 750 nm, and its place is only rough.", "r²SCAN misplaces the f levels of La, so the transitions from or to them are unreliable.", "The lowest plasmon is taken as the first energy at which ε₁ rises through zero with an ε₂ under 2, or under 5 if that zero is sharp. The strongest peak of energy loss can lie far higher. Over 8 eV ε₁ often grazes zero, so the plasmon can be many eV wide, and another zero could have counted. Its energy hasn't been tested against measurement."], "values": {"unscreened_plasma_energy_of_free_electrons_eV": 2.48, "least_unscreened_plasma_energy_over_polarisations_eV": 2.18, "polarisation_of_plasmon_and_onset": "along a", "lowest_plasmon_eV": 11.64, "interband_onset_eV": null, "reflectance_percent": {"450 nm": 43, "550 nm": 49, "633 nm": 52, "650 nm": 53}, "permittivity_at_633_nm": {"ε1": 0.37, "ε2": 19}, "dip_in_reflectance": {"wavelength_nm": 390, "reflectance_percent": 37}, "interband_ε2": {"0.5 eV": 40, "0.75 eV": 28, "1 eV": 28, "1.25 eV": 29, "1.5 eV": 25, "2 eV": 18, "3 eV": 9.3, "5 eV": 9.4}, "colour_CIELAB": {"L*": 75, "a*": 0, "b*": 6, "C*": 6}, "sunlight_absorbed_by_an_opaque_piece_percent": 48, "daylight_through_a_10_nm_film_percent": 28, "width_of_hyperbolic_range_eV": 0.0, "absorption_of_a_small_sphere_in_water_um2_per_um3": {"400 to 700 nm": 17, "700 to 1350 nm": 5.0}, "mean_interband_ε2_from_800_to_2500_nm": 29}, "structure": {"cell": {"a": 4.738, "b": 6.019, "c": 8.574}, "sites": [["La", "4i", 0, 0, 0.2959], ["Pd", "4g", 0, 0.2728, 0], ["Sn", "2b", 0, 0.5, 0.5]], "relaxed_in": "r²SCAN", "starting_structure": "a calculated one from the Alexandria database"}, "ground_state": {"method": "r²SCAN", "program": "dft", "energy_above_hull_meV_per_atom": 0, "magnetic_order": "none"}, "notes_on_the_results": {"notes": ["The free electrons' plasma energy is 2.48 eV (2.7 along a, 2.2 along b and 2.6 along c). The plasmon is given for light polarised along a, where the crystal conducts best. That polarisation's ε₁ first rises through zero at 0.69 eV, but with an ε₂ of 31 that is too damped to count as a plasmon. The lowest zero that is sharp, or has little loss, is the plasmon at 11.64 eV.", "Up to 8 eV, the mean ε₂ of the transitions between bands has a local peak of 15 at 3.9 eV. For light polarised along a, the ε₂ of the transitions between bands is already over 1 at 0.3 eV, the lowest energy that is looked at, so no onset is given. A clear window, in which it stays under 1 just above the plasmon, is looked for only where the plasmon lies under 5 eV.", "At 633 nm, by axis, ε is −1.0 + 14i along a, 0.73 + 22i along b and 1.4 + 21i along c. Depending on the polarisation, it reflects 49% along a, 54% along b and 53% along c, a contrast of 5 points.", "The absorption of a small sphere of it in water has no strong, clear peak between 0.5 and 5 eV, but rises to 58 μm² per μm³ by 5 eV. The sphere's plasmon needs ε₁ near −3.5 and a small ε₂.", "From 1.32 eV to 3.23 eV, ε₁ is negative for one polarisation and positive for another, and that is the widest of several such stretches. But to count as hyperbolic it has to be larger in size than ε₂ in both, and no such range is 0.05 eV wide. Within that stretch it comes nearest at 2.48 eV, where ε is 1.3 + 11i along a, −4.1 + 16i along b and 3.5 + 14i along c."]}, "run_times": {"this_property": ["r²SCAN single point with independent-particle optics (5 atoms, 576 k-points, 288-point k-mesh for the optics, 106 bands, k·p interpolation between the k-points): 72 s on 4 vCPUs (AMD EPYC)."]}}